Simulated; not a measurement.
{"material": "amorphous SiO₂/largely crystalline HfO₂ with an oxide layer of 75% Tc and 25% Ba", "family": "dipole layers between amorphous silica and largely crystalline hafnia", "design": {"dopant": "Tc", "codopant": "Ba", "share": 25}, "added_cations_1e14_per_cm2": {"Ba": 1.81, "Tc": 5.44}, "method": "Learned potentials made this structure. NEP89 quenched the two films, and PET-MAD relaxed them, and then, with every mass set to 25 u, melted the middle of the stack at 5000 K, held it at 3200 K for 4.5 ps, cooled it to 1400 K in 9 ps and then to 100 K, and relaxed it. r²SCAN at 500 eV (PAW, Γ point, dipole correction) then relaxed it for up to 12 steps, towards 0.12 eV/Å. Atoms tagged 0 stayed where the potentials put them, and those tagged 2 moved as one body. The undoped stacks' and crystalline oxides' values were calculated beforehand in the DFT code, with the same PAW files. A threshold shift is the vacuum step of a blank, which is the same stack with a layer of HfO₂, less this stack's. In trials with Tc alone, no chain of bonds joined the silica to the hafnia in 8 of 11 cells. The shift of such a cell is that of two separate faces with the oxide between them, and not of a bonded gate stack.", "check_against_measurements": "This method missed its check: for six elements, differences between mean shifts were 0.32 V off, where 0.25 was allowed and predicting no change gives 0.44. That supports a large change's direction, and not its size. The other quantities are unchecked. No measured shift was compared for Ba. No measured shift was compared for Tc.", "limits": "There is no silicon channel, gate metal or fixed charge, and the layer was put at the interface by hand. The potentials have no explicit long-range electrostatics. PET-MAD's energies favour large dipoles more than r²SCAN's do, so it probably exaggerates differences between layers. The slab's free faces can set its gap. The melt's height is fixed by an assumed volume for each oxide, which the added thickness mostly repeats.", "note": "This is one small glass. Its step scatters from glass to glass by 0.6 to 1.2 V, depending on the layer, so only the mean of many is a prediction. A state's shares are as the DFT code divides it among the atoms, and another division would give other shares.", "zero_of_the_shifts": "The blank only adds HfO₂ to HfO₂, which should shift nothing, yet its vacuum step lies 0.26 ± 0.05 V from that of the stack with no layer, for an unknown cause. So the zero of these shifts is unsure by about that much, and those from the blank were mostly more negative than the measured ones.", "left_out_of_the_mean_because": "the gap was under 0.2 eV", "r2SCAN": {"vacuum_step_hafnia_less_silica_eV": -2.6, "slab_gap_eV": 0.025, "highest_filled_state_shares": {"O": 0.94, "Si": 0.03, "Hf": 0.0, "Ba": 0.02, "Tc": 0.0}, "lowest_empty_state_shares": {"O": 0.43, "Si": 0.0, "Hf": 0.04, "Ba": 0.0, "Tc": 0.53}, "threshold_shift_V": 1.804, "largest_force_left_eV_per_angstrom": 0.49, "dopants": {"Ba": {"effective_coordination_number": 5.08, "oxygen_bond_angstrom": 2.721, "share_of_its_oxygens_on_Si": 0.44, "share_of_its_oxygens_on_Hf": 0.11}, "Tc": {"effective_coordination_number": 4.1, "oxygen_bond_angstrom": 1.734, "share_of_its_oxygens_on_Si": 0.04, "share_of_its_oxygens_on_Hf": 0.46}}, "Si_O_Si_bridges": 45, "oxygens_on_one_Si": 6, "O_O_bonds": 0}, "structure_from_the_learned_potentials": {"cell_angstrom": [10.5, 10.5, 32.0], "elements": "O Si O O Si O O O Si O O O Si Si O O Si O O Si Si Si O O O O O O O Si Si O O Si O Si Si O Si O O O O O O O Si O O Si O Si O Si O Si O O O Si O O O Si O O Si Si O O O O O O Hf O O Hf O Hf O Hf O O Hf O O O O O O Hf O O Hf Hf O O Hf O Hf O O O O O O Hf Hf Hf O Hf O Hf Hf O Hf O O O O Hf O O O Hf Hf O O Hf O O O Hf O O Hf O O O Hf O O O Ba Tc O Ba O Tc O O Tc O Tc O O O O O O O O Tc O Tc O O O O O O O O O", "tags": "1110100111100111100000000110110111001101000010001111101001101001000010112221222212112121221121211111221121111122211211221122122112221211122212211111111111111111111111111111111", "positions_angstrom": [[9.9, 7.859, 12.524], [9.484, 9.448, 12.213], [5.918, 6.086, 9.306], [5.727, 4.44, 7.501], [0.825, 5.209, 14.444], [9.86, 3.636, 6.101], [4.069, 10.345, 7.839], [7.338, 7.945, 10.53], [1.784, 9.755, 13.113], [7.164, 4.033, 9.996], [5.804, 7.858, 12.672], [3.89, 1.062, 5.497], [5.192, 7.603, 6.285], [5.954, 1.178, 11.047], [2.098, 2.856, 11.92], [3.173, 5.864, 9.386], [1.552, 5.874, 9.45], [2.062, 2.992, 5.85], [9.553, 6.292, 6.259], [6.739, 4.906, 8.658], [4.602, 10.347, 6.294], [10.162, 10.208, 6.727], [0.714, 2.523, 8.037], [4.682, 3.587, 5.413], [3.867, 2.398, 7.755], [8.315, 9.961, 13.125], [1.979, 8.242, 12.535], [0.279, 1.008, 5.929], [8.863, 2.224, 9.233], [8.437, 8.63, 9.578], [3.622, 2.554, 6.136], [0.977, 6.926, 10.533], [4.73, 1.937, 11.852], [5.893, 8.435, 11.22], [6.201, 0.14, 6.462], [4.479, 6.776, 9.129], [0.83, 7.156, 12.125], [0.588, 1.687, 10.444], [4.22, 1.172, 8.781], [3.14, 1.156, 10.001], [7.399, 4.626, 5.525], [4.439, 8.884, 5.587], [8.222, 4.952, 7.972], [5.248, 6.187, 5.49], [5.672, 1.428, 9.44], [1.017, 6.368, 7.966], [5.783, 4.693, 5.908], [9.318, 7.638, 8.594], [10.448, 3.93, 14.675], [0.73, 3.216, 11.042], [7.044, 0.077, 22.853], [3.153, 1.594, 11.589], [0.32, 10.327, 12.647], [8.778, 4.847, 6.425], [5.918, 10.093, 11.248], [7.301, 9.563, 6.964], [8.658, 9.953, 6.186], [2.831, 0.33, 12.549], [0.92, 5.716, 12.86], [10.303, 7.266, 7.35], [7.371, 1.908, 11.437], [10.142, 0.188, 8.281], [4.367, 7.405, 7.655], [8.254, 2.96, 10.545], [7.586, 9.566, 8.567], [0.325, 8.695, 6.696], [10.347, 1.604, 9.048], [0.586, 2.57, 6.421], [9.598, 3.456, 11.433], [6.732, 8.081, 6.562], [9.366, 9.52, 10.58], [4.647, 7.987, 10.214], [8.751, 9.426, 24.573], [5.252, 6.703, 24.772], [1.753, 8.177, 26.158], [6.982, 5.238, 22.896], [3.494, 1.782, 26.582], [10.498, 0.341, 25.052], [5.245, 4.174, 24.575], [10.499, 5.59, 25.059], [8.738, 4.085, 18.161], [5.254, 8.177, 26.162], [3.497, 5.28, 22.936], [4.071, 5.52, 12.563], [7.0, 0.339, 25.059], [3.465, 8.015, 22.691], [6.998, 1.779, 26.587], [6.983, 7.973, 22.77], [0.002, 9.472, 26.525], [1.75, 6.703, 24.77], [5.345, 2.346, 20.947], [8.724, 3.872, 22.451], [1.748, 1.453, 24.766], [0.21, 2.087, 19.345], [8.746, 2.926, 26.163], [1.743, 9.202, 22.415], [3.543, 0.054, 22.836], [1.386, 1.397, 16.904], [5.272, 9.07, 22.48], [5.183, 5.201, 20.974], [1.746, 2.925, 26.159], [7.005, 9.473, 26.535], [1.517, 4.01, 17.757], [6.925, 2.719, 22.663], [3.501, 7.033, 26.582], [4.484, 1.255, 15.355], [7.165, 1.186, 19.557], [5.192, 3.85, 22.401], [10.292, 1.144, 21.219], [3.504, 6.563, 21.235], [10.498, 1.778, 26.583], [3.5, 5.59, 25.057], [8.751, 6.704, 24.771], [3.667, 1.074, 21.003], [1.741, 4.044, 22.504], [8.749, 1.456, 24.77], [0.001, 6.571, 21.195], [10.474, 0.04, 22.944], [3.504, 9.475, 26.533], [0.003, 7.031, 26.586], [1.758, 5.258, 20.942], [8.734, 9.058, 22.476], [5.257, 9.424, 24.577], [5.25, 1.452, 24.773], [7.209, 6.287, 19.092], [8.753, 8.177, 26.16], [6.999, 5.588, 25.06], [0.043, 8.031, 22.677], [10.159, 6.378, 19.017], [3.499, 0.339, 25.056], [6.989, 4.221, 26.536], [1.756, 9.424, 24.572], [5.194, 1.054, 17.995], [5.246, 2.927, 26.161], [8.762, 5.155, 20.967], [0.172, 2.798, 22.362], [6.971, 6.504, 21.247], [8.74, 4.176, 24.578], [7.003, 7.029, 26.587], [1.746, 4.174, 24.576], [0.642, 8.476, 15.883], [10.491, 4.221, 26.532], [3.495, 4.224, 26.533], [5.26, 7.681, 20.953], [7.337, 7.974, 14.548], [2.999, 8.39, 18.391], [8.619, 2.336, 21.135], [9.399, 1.483, 14.639], [10.492, 5.327, 22.916], [8.679, 5.755, 18.296], [8.72, 7.633, 20.999], [1.738, 7.808, 20.849], [6.946, 1.259, 21.187], [3.465, 9.693, 19.385], [5.743, 0.833, 16.397], [2.442, 4.862, 14.82], [6.161, 9.679, 16.16], [3.274, 2.76, 22.154], [9.524, 9.336, 15.774], [8.578, 6.366, 16.723], [3.817, 8.543, 16.944], [5.38, 10.445, 21.004], [5.119, 3.836, 14.435], [1.535, 2.41, 18.253], [0.536, 6.613, 15.258], [4.127, 5.173, 14.199], [2.958, 2.075, 19.218], [1.76, 9.615, 14.726], [4.826, 6.481, 15.034], [8.765, 10.364, 20.957], [3.446, 6.842, 19.03], [7.148, 1.795, 16.064], [1.31, 8.521, 17.884], [1.685, 0.276, 21.016], [1.088, 4.402, 9.987]]}, "structure_after_r2SCAN": {"cell_angstrom": [10.5, 10.5, 32.0], "elements": "O Si O O Si O O O Si O O O Si Si O O Si O O Si Si Si O O O O O O O Si Si O O Si O Si Si O Si O O O O O O O Si O O Si O Si O Si O Si O O O Si O O O Si O O Si Si O O O O O O Hf O O Hf O Hf O Hf O O Hf O O O O O O Hf O O Hf Hf O O Hf O Hf O O O O O O Hf Hf Hf O Hf O Hf Hf O Hf O O O O Hf O O O Hf Hf O O Hf O O O Hf O O Hf O O O Hf O O O Ba Tc O Ba O Tc O O Tc O Tc O O O O O O O O Tc O Tc O O O O O O O O O", "tags": "1110100111100111100000000110110111001101000010001111101001101001000010112221222212112121221121211111221121111122211211221122122112221211122212211111111111111111111111111111111", "positions_angstrom": [[9.919, 7.84, 12.511], [9.466, 9.402, 12.194], [5.92, 6.089, 9.31], [5.727, 4.44, 7.501], [0.837, 5.267, 14.427], [9.86, 3.636, 6.101], [4.069, 10.345, 7.839], [7.334, 7.954, 10.529], [1.757, 9.79, 13.095], [7.168, 4.042, 10.008], [5.787, 7.87, 12.662], [3.89, 1.062, 5.497], [5.192, 7.603, 6.285], [5.948, 1.192, 11.047], [2.108, 2.897, 11.9], [3.177, 5.865, 9.404], [1.554, 5.882, 9.438], [2.062, 2.992, 5.85], [9.553, 6.292, 6.259], [6.739, 4.906, 8.658], [4.602, 10.347, 6.294], [10.162, 10.208, 6.727], [0.714, 2.523, 8.037], [4.682, 3.587, 5.413], [3.867, 2.398, 7.755], [8.243, 9.892, 13.058], [1.985, 8.296, 12.485], [0.279, 1.008, 5.929], [8.862, 2.221, 9.25], [8.438, 8.627, 9.561], [3.622, 2.554, 6.136], [0.988, 6.947, 10.511], [4.733, 1.95, 11.856], [5.899, 8.46, 11.193], [6.201, 0.14, 6.462], [4.479, 6.776, 9.129], [0.862, 7.182, 12.097], [0.59, 1.696, 10.445], [4.22, 1.172, 8.781], [3.144, 1.166, 10.004], [7.399, 4.626, 5.525], [4.439, 8.884, 5.587], [8.222, 4.952, 7.972], [5.248, 6.187, 5.49], [5.675, 1.428, 9.444], [1.017, 6.368, 7.966], [5.783, 4.693, 5.908], [9.318, 7.638, 8.594], [10.482, 3.964, 14.601], [0.736, 3.229, 11.026], [6.936, 0.129, 22.776], [3.153, 1.626, 11.579], [0.263, 10.321, 12.659], [8.778, 4.847, 6.425], [5.908, 10.105, 11.258], [7.301, 9.563, 6.964], [8.658, 9.953, 6.186], [2.784, 0.385, 12.543], [1.007, 5.763, 12.855], [10.303, 7.266, 7.35], [7.375, 1.914, 11.454], [10.142, 0.188, 8.281], [4.367, 7.405, 7.655], [8.255, 2.969, 10.548], [7.586, 9.566, 8.567], [0.325, 8.695, 6.696], [10.347, 1.604, 9.048], [0.586, 2.57, 6.421], [9.602, 3.441, 11.461], [6.732, 8.081, 6.562], [9.369, 9.507, 10.569], [4.646, 7.991, 10.222], [8.579, 9.413, 24.599], [5.08, 6.69, 24.798], [1.58, 8.164, 26.184], [6.793, 5.256, 22.931], [3.322, 1.768, 26.608], [10.326, 0.328, 25.078], [5.073, 4.16, 24.602], [10.326, 5.576, 25.085], [8.548, 4.06, 18.223], [5.082, 8.163, 26.188], [3.329, 5.293, 22.958], [4.147, 5.383, 12.634], [6.828, 0.326, 25.085], [3.297, 8.002, 22.72], [6.826, 1.766, 26.613], [6.814, 8.018, 22.784], [-0.17, 9.459, 26.551], [1.578, 6.689, 24.796], [5.159, 2.425, 20.896], [8.585, 3.826, 22.485], [1.576, 1.44, 24.792], [0.001, 1.854, 19.2], [8.574, 2.912, 26.189], [1.563, 9.176, 22.462], [3.356, 0.041, 22.89], [1.585, 1.397, 16.948], [5.083, 9.052, 22.51], [4.997, 5.211, 20.985], [1.574, 2.912, 26.185], [6.833, 9.459, 26.561], [1.204, 3.961, 17.783], [6.698, 2.765, 22.698], [3.329, 7.02, 26.608], [4.757, 0.671, 15.164], [7.032, 1.083, 19.667], [4.98, 3.922, 22.448], [10.162, 1.055, 21.143], [3.318, 6.585, 21.226], [10.326, 1.765, 26.609], [3.328, 5.577, 25.083], [8.579, 6.69, 24.797], [3.428, 1.091, 21.067], [1.563, 4.033, 22.528], [8.576, 1.443, 24.796], [-0.149, 6.542, 21.224], [10.322, 0.046, 22.97], [3.332, 9.462, 26.559], [-0.169, 7.017, 26.612], [1.607, 5.244, 20.968], [8.628, 9.042, 22.471], [5.085, 9.41, 24.603], [5.078, 1.439, 24.799], [7.054, 6.287, 19.147], [8.581, 8.163, 26.186], [6.827, 5.575, 25.086], [-0.112, 7.986, 22.744], [9.983, 6.354, 19.083], [3.327, 0.326, 25.082], [6.817, 4.208, 26.562], [1.584, 9.411, 24.598], [5.104, 1.374, 17.831], [5.074, 2.914, 26.187], [8.567, 5.046, 20.991], [0.027, 2.799, 22.246], [6.795, 6.505, 21.281], [8.568, 4.162, 24.604], [6.831, 7.016, 26.613], [1.574, 4.161, 24.602], [0.579, 8.51, 15.821], [10.319, 4.208, 26.559], [3.323, 4.211, 26.56], [5.094, 7.702, 20.981], [7.256, 8.088, 14.667], [2.997, 8.49, 18.328], [8.405, 2.135, 21.31], [9.234, 1.678, 14.265], [10.314, 5.285, 22.941], [8.51, 5.73, 18.336], [8.561, 7.537, 21.086], [1.555, 7.799, 20.901], [6.624, 1.356, 21.253], [3.36, 9.812, 19.351], [5.879, 0.786, 16.421], [2.449, 5.002, 14.9], [6.503, 9.702, 16.708], [3.133, 2.753, 22.257], [9.463, 9.345, 15.674], [8.425, 6.344, 16.768], [3.913, 8.614, 16.945], [5.16, 10.502, 21.077], [4.893, 3.556, 14.515], [1.394, 2.381, 18.282], [0.448, 6.634, 15.247], [4.156, 5.04, 14.271], [2.731, 2.244, 19.411], [1.756, 9.616, 14.703], [5.061, 6.221, 15.106], [8.912, 10.114, 20.843], [3.341, 6.949, 19.051], [7.201, 1.803, 15.93], [1.322, 8.59, 17.796], [1.563, 0.239, 21.046], [1.058, 4.42, 9.976]]}, "run_times": ["melt and quench of 2 cells with the learned potential PET-MAD, 64 runs (175 atoms): 2,248 to 10,662 s each on 4 vCPUs (AMD EPYC, Intel Xeon).", "r²SCAN relaxation, 127 runs (175 atoms): 218 to 2,602 s each on 16 vCPUs (AMD EPYC, Intel Xeon).", "HSE06 single point, 2 runs (175 atoms): 895 to 1,028 s each on 16 vCPUs (AMD EPYC)."]}